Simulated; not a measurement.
{"formula": "K3Li2RhF9", "space_group": "P-3m1", "property": "electric field gradients and quadrupole couplings", "method": {"name": "r²SCAN", "program": "dft", "known_error": "In our tests on 74 crystals, none a known magnet or with a U, 83 quadrupole couplings lay typically 10% from the measured ones, but small ones can be far off, and in four salts with nearly degenerate d orbitals Fe's Mössbauer splittings were mostly 1.6 to 3 times too large."}, "notes": ["The gradients are for atoms at rest. Vzz is the tensor's principal value of largest size. A coupling is the size of eQVzz/h, for the isotope's tabulated quadrupole moment Q (Stone, IAEA, INDC(NDS)-0833, 2021). A site's number counts its element's sites in the structure's order.", "The gradients are those of the magnetic state, whose order, uneven filling of the orbitals or slight distortion can give a site a gradient or an asymmetry that the structure's symmetry forbids. Where it makes a site's atoms differ, the largest is given. An NQR line leaves out the hyperfine field of that order, which would split it.", "The remaining notes are on the crystal's structure and ground state.", "r²SCAN can choose the wrong magnetic order, or give one to a crystal that really has none."], "caution": "The crystal's structure or ground state is in some doubt; see the notes after the results.", "values": {"sites": {"K1": {"Vzz_1e21_V_per_m2": 2.46, "asymmetry": 0.02, "isotope": "39K", "quadrupole_coupling_size_MHz": 3.59, "highest_NQR_line_MHz": 1.8}, "K2": {"Vzz_1e21_V_per_m2": -0.76, "asymmetry": 0.25, "isotope": "39K", "quadrupole_coupling_size_MHz": 1.11, "highest_NQR_line_MHz": 0.561}, "Li": {"Vzz_1e21_V_per_m2": 0.19, "asymmetry": 0.02, "Vzz_axis": "along c", "isotope": "7Li", "quadrupole_coupling_size_MHz": 0.184, "highest_NQR_line_MHz": 0.092}, "Rh": {"Vzz_1e21_V_per_m2": 23.8, "asymmetry": 0.19}, "F1": {"Vzz_1e21_V_per_m2": 1.38, "asymmetry": 0.02}, "F2": {"Vzz_1e21_V_per_m2": 16.6, "asymmetry": 0.27}}}, "structure": {"cell": {"a": 5.696, "c": 7.161}, "sites": [["K", "1a", 0, 0, 0], ["K", "2d", "1/3", "2/3", 0.2975], ["Li", "2d", "1/3", "2/3", 0.8875], ["Rh", "1b", 0, 0, 0.5], ["F", "3e", 0.5, 0, 0], ["F", "6i", 0.1594, 0.8406, 0.6533]], "relaxed_in": "r²SCAN", "starting_structure": "a calculated one from the Alexandria database"}, "ground_state": {"method": "r²SCAN", "program": "dft", "energy_above_hull_meV_per_atom": 21, "magnetic_order": "ferromagnetic", "kind_of_order_is_decided_in_this_method": false}, "notes_on_the_results": {"notes": ["The remaining notes are on the crystal's structure and ground state.", "The magnetic order is undecided, since the lowest states are too close to rank with confidence.", "A distortion to a lower symmetry strains the crystal by up to 0.4% and shifts atoms by up to 0.01 Å, which is averaged out in the structure that is given.", "Without a U, the gap in r²SCAN of a compound with moments on an open d shell can be several times too narrow.", "The ground state leaves out spin–orbit coupling, which is strong on Rh, and can change or remove the moments, and with them the order and any gap."]}, "run_times": {"this_property": ["r²SCAN single point with electric field gradients (15 atoms, 192 k-points, spin-polarised): 37 s on 16 vCPUs (Intel Xeon)."]}}